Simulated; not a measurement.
{"formula": "Ca3Sc2HfAs6", "space_group": "C2/m", "property": "Bader charges", "method": {"name": "r²SCAN, with Bader's analysis of the density", "program": "our DFT code", "known_error": "In our tests on over 100 crystals, our DFT code's and VASP's mean charges of an element differed by 0.01 e in the median, and by about 0.3 e at most, in perchlorates, where our DFT code's match a calculation with all the electrons."}, "notes": ["A Bader charge is not an oxidation state: in a salt it's usually smaller, and in an alloy it also counts how the atoms share the space.", "Our own script averages the atoms' charges, and gives any maximum of the density on a bond between two like atoms of a non-metal or metalloid to those atoms.", "Electrons between the atoms, as in an electride, count as an atom's unless the density has a maximum there.", "The values leave out spin–orbit coupling."], "values": {"mean_charges_e": {"Ca": 1.42, "Sc": 1.68, "Hf": 1.87, "As": -1.58}, "mean_basin_volumes_Å3": {"Ca": 13.8, "Sc": 11.3, "Hf": 14.3, "As": 33.2}}, "structure": {"cell": {"a": 6.888, "b": 11.917, "c": 7.144, "beta": 108.72}, "sites": [["Ca", "2a", 0, 0, 0], ["Ca", "4g", 0, 0.3321, 0], ["Sc", "4h", 0, 0.1665, 0.5], ["Hf", "2d", 0, 0.5, 0.5], ["As", "4i", 0.245, 0, 0.7227], ["As", "8j", 0.2388, 0.3353, 0.7225]], "relaxed_in": "r²SCAN", "starting_structure": "a calculated one from the Alexandria database"}, "ground_state": {"method": "r²SCAN", "program": "our DFT code", "energy_above_hull_meV_per_atom": 64, "magnetic_order": "none"}, "run_times": {"this_property": ["Our DFT code, r²SCAN single point with Bader charges (12 atoms, 7×7×7 k-mesh): 41 s on 16 vCPUs (Intel Xeon)."]}}